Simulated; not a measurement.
{"material": "TiN(001) on Mo₅Si₃(101) (W₅Si₃ structure)", "family": "metal films on silicides and a germanide", "design": {"metal": "TiN(001)", "substrate": "Mo5Si3(101)"}, "interface": "TiN(001) on Mo₅Si₃(101) (W₅Si₃ structure)", "metal_structure": "rock salt", "model": "A clean film on a clean face, at 0 K. It is strained to a common cell with at least six of its atoms to a layer, and never to a smaller one or a multiple of that, even where the two lattices match, so it usually meets the face at many different sites. The work of adhesion is the work to part them, or twice the metal's surface energy if that is less. The contact angle follows from it by the Young–Dupré equation.", "method": "r²SCAN+rVV10 with PAW at 450 eV, in the DFT code. The learned potential PET-MAD searched for the face's reconstruction and the film's placing, and DFT relaxed the lowest that it found, with the ceramic's lower half held and the film's outer layers rigid. There is no dipole correction. Each material's crystal and surface energy, and an insulator's band edges, were calculated once beforehand, and aren't among this design's timed runs.", "check_against_measurements": {"summary": "No measurement of wetting was found for these crystals, so the values are unchecked. On insulating oxides and halides, the same method's changes were 0.73 J/m² off, against 0.84 for predicting none.", "properties": {}}, "known_limit": "The work to part is the strained film's, while the metal's surface energy is the unstrained one. The contact angle, the cap on the work of adhesion and any interface energy therefore mix the two, and may be biased where the strain changes the film's area by over 5%, as it does in this cell. The size of that bias wasn't calculated.", "warnings": ["To fit the cell, the film is strained by over 7% in one direction, far more than a thick film would hold. The work to part is that strained film's, while the metal's surface energy, which sets the contact angle and caps the work of adhesion, is the unstrained one.", "The film is perfectly ordered, and none of its elements is let gather at a face. Its contact angle is only formal."], "work_of_adhesion_J_per_m2": 2.88, "work_to_part_J_per_m2": 2.88, "work_to_part_before_sides_relax_J_per_m2": 4.22, "work_to_part_by_PET_MAD_J_per_m2": 2.14, "given_back_as_sides_relax_J_per_m2": {"film": 0.69, "ceramic": 0.65}, "contact_angle_degrees": 52, "metal_surface_energy_J_per_m2": 1.78, "ceramic_surface_energy_mean_of_both_faces_J_per_m2": 2.74, "first_layer_above_highest_ceramic_atom_angstrom": 1.74, "first_layer_to_nearest_ceramic_atom": {"N–Mo": {"least_angstrom": 1.99, "mean_angstrom": 2.62, "film_atoms": 11, "film_atoms_near_the_least": 6, "near_means_within_angstrom": 0.35}, "N–Si": {"least_angstrom": 2.51, "mean_angstrom": 3.17, "film_atoms": 11, "film_atoms_near_the_least": 2, "near_means_within_angstrom": 0.35}, "Ti–Mo": {"least_angstrom": 2.64, "mean_angstrom": 2.86, "film_atoms": 11, "film_atoms_near_the_least": 9, "near_means_within_angstrom": 0.35}, "Ti–Si": {"least_angstrom": 2.53, "mean_angstrom": 2.96, "film_atoms": 11, "film_atoms_near_the_least": 7, "near_means_within_angstrom": 0.35}}, "in_the_top_angstrom_of_a_cell_of_the_bare_face": "4 Mo and 3 Si", "area_angstrom2": 103.9, "film_principal_strains": [0.0983, -0.0364], "angle_as_laid_between_film_shortest_in_plane_bond_and_face_shortest_repeat_degrees": 9.2, "k_mesh": [4, 2, 1], "crystals": ["Mo₅Si₃ is indexed in I4/mcm, with a = 9.626 Å, c = 4.884 Å, as DFT relaxed it. It started from the Crystallography Open Database's entry 1537674, which PET-MAD relaxed first."], "structure_relaxed_by_PET_MAD": {"cell_angstrom": [[7.231, 0.0, 0.0], [-1.649, 14.369, 0.0], [0.0, 0.0, 26.713]], "elements": ["Mo", "Mo", "Si", "Si", "Mo", "Mo", "Mo", "Mo", "Si", "Si", "Mo", "Mo", "Si", "Si", "Mo", "Mo", "Mo", "Mo", "Si", "Si", "Mo", "Mo", "Mo", "Mo", "Si", "Si", "Mo", "Mo", "Si", "Si", "Mo", "Mo", "Mo", "Mo", "Si", "Si", "Mo", "Mo", "Mo", "Mo", "Si", "Si", "Mo", "Mo", "Si", "Si", "Mo", "Mo", "Mo", "Mo", "Si", "Si", "Mo", "Mo", "Mo", "Mo", "Si", "Si", "Mo", "Mo", "Si", "Si", "Mo", "Mo", "Ti", "Ti", "Ti", "Ti", "Ti", "Ti", "Ti", "Ti", "Ti", "Ti", "Ti", "N", "N", "N", "N", "N", "N", "N", "N", "N", "N", "N", "Ti", "Ti", "Ti", "Ti", "Ti", "Ti", "Ti", "Ti", "Ti", "Ti", "Ti", "N", "N", "N", "N", "N", "N", "N", "N", "N", "N", "N", "Ti", "Ti", "Ti", "Ti", "Ti", "Ti", "Ti", "Ti", "Ti", "Ti", "Ti", "N", "N", "N", "N", "N", "N", "N", "N", "N", "N", "N", "Ti", "Ti", "Ti", "Ti", "Ti", "Ti", "Ti", "Ti", "Ti", "Ti", "Ti", "N", "N", "N", "N", "N", "N", "N", "N", "N", "N", "N"], "positions_angstrom": [[0.215, 2.797, 5.5], [-0.61, 9.981, 5.5], [3.582, 5.387, 5.701], [2.758, 12.571, 5.701], [5.658, 6.907, 6.023], [4.833, 14.091, 6.023], [1.06, 5.315, 5.846], [0.235, 12.499, 5.846], [5.086, 1.884, 5.702], [4.262, 9.068, 5.702], [2.802, 2.996, 6.24], [1.978, 10.18, 6.24], [1.584, 0.743, 6.118], [0.76, 7.928, 6.118], [5.663, 4.274, 6.687], [4.839, 11.458, 6.687], [3.82, 0.226, 7.247], [2.996, 7.41, 7.247], [0.738, 3.684, 7.829], [-0.086, 10.868, 7.829], [6.723, 1.484, 7.934], [5.898, 8.668, 7.934], [0.332, 6.184, 8.036], [-0.492, 13.368, 8.036], [4.383, 2.569, 8.097], [3.559, 9.754, 8.097], [2.993, 4.809, 8.265], [2.168, 11.994, 8.265], [4.981, 6.298, 8.513], [4.156, 13.482, 8.513], [2.007, 1.771, 8.852], [1.182, 8.956, 8.852], [5.898, 4.088, 9.515], [5.039, 11.313, 9.477], [2.043, 6.764, 9.93], [1.282, 13.983, 9.944], [4.958, 1.122, 10.174], [4.053, 8.315, 10.091], [-0.519, 6.918, 10.34], [-1.256, 14.106, 10.34], [3.536, 3.277, 10.321], [2.657, 10.506, 10.204], [1.18, 4.393, 10.419], [0.36, 11.605, 10.354], [-0.072, 2.208, 10.772], [-0.957, 9.38, 10.572], [4.056, 5.67, 10.982], [3.29, 12.894, 11.064], [2.236, 1.617, 11.732], [1.238, 8.811, 11.614], [6.313, 5.195, 12.057], [5.577, 12.319, 12.044], [5.134, 3.038, 12.381], [4.211, 10.159, 12.09], [6.891, 0.376, 12.767], [5.661, 7.744, 12.785], [2.775, 4.165, 12.511], [1.928, 11.164, 12.359], [1.203, 6.276, 12.762], [0.739, 13.265, 12.765], [4.339, 0.617, 12.724], [3.251, 7.647, 12.402], [0.538, 3.179, 13.162], [-0.444, 10.372, 12.956], [5.889, 22.759, 14.844], [7.382, 25.349, 14.919], [7.242, 19.051, 15.061], [8.637, 21.528, 14.983], [2.867, 24.027, 14.895], [6.025, 12.357, 14.82], [7.679, 15.07, 14.814], [9.375, 17.468, 14.839], [3.89, 19.947, 14.792], [10.406, 13.488, 14.861], [4.474, 16.028, 14.95], [5.128, 24.736, 14.961], [8.23, 12.999, 14.86], [6.528, 20.868, 14.875], [7.968, 23.436, 15.023], [3.9, 11.624, 14.94], [5.404, 14.256, 14.886], [7.218, 17.03, 14.967], [9.168, 19.54, 15.002], [3.627, 22.048, 14.858], [9.769, 15.481, 15.013], [4.274, 17.949, 14.641], [3.511, 22.083, 16.932], [5.046, 24.7, 16.966], [4.284, 18.063, 17.006], [6.118, 20.775, 16.984], [8.026, 23.452, 17.046], [3.906, 11.641, 17.01], [5.584, 14.279, 16.981], [7.426, 16.967, 16.998], [9.137, 19.551, 17.07], [8.292, 12.965, 16.938], [9.879, 15.497, 17.065], [5.678, 22.75, 16.976], [7.29, 25.38, 16.989], [6.864, 18.908, 17.039], [8.551, 21.494, 17.034], [2.915, 24.056, 16.976], [6.124, 12.308, 16.962], [7.712, 14.93, 16.966], [9.478, 17.515, 16.997], [4.056, 20.095, 16.92], [10.506, 13.566, 16.981], [4.884, 16.163, 16.981], [5.623, 22.752, 19.1], [7.295, 25.365, 19.1], [6.73, 18.834, 19.1], [8.402, 21.446, 19.1], [2.843, 24.058, 19.1], [6.164, 12.302, 19.1], [7.837, 14.915, 19.1], [9.509, 17.527, 19.1], [3.95, 20.14, 19.1], [10.616, 13.609, 19.1], [5.057, 16.221, 19.1], [5.069, 24.712, 19.1], [8.39, 12.955, 19.1], [6.176, 20.793, 19.1], [7.849, 23.405, 19.1], [3.939, 11.649, 19.1], [5.611, 14.262, 19.1], [7.283, 16.874, 19.1], [8.956, 19.487, 19.1], [3.397, 22.099, 19.1], [10.063, 15.568, 19.1], [4.504, 18.18, 19.1], [3.397, 22.099, 21.213], [5.069, 24.712, 21.213], [4.504, 18.18, 21.213], [6.176, 20.793, 21.213], [7.849, 23.405, 21.213], [3.939, 11.649, 21.213], [5.611, 14.262, 21.213], [7.283, 16.874, 21.213], [8.956, 19.487, 21.213], [8.39, 12.955, 21.213], [10.063, 15.568, 21.213], [5.623, 22.752, 21.213], [7.295, 25.365, 21.213], [6.73, 18.834, 21.213], [8.402, 21.446, 21.213], [2.843, 24.058, 21.213], [6.164, 12.302, 21.213], [7.837, 14.915, 21.213], [9.509, 17.527, 21.213], [3.95, 20.14, 21.213], [10.616, 13.609, 21.213], [5.057, 16.221, 21.213]]}, "structure_relaxed_by_DFT": {"cell_angstrom": [[7.231, 0.0, 0.0], [-1.649, 14.369, 0.0], [0.0, 0.0, 26.713]], "elements": ["Mo", "Mo", "Si", "Si", "Mo", "Mo", "Mo", "Mo", "Si", "Si", "Mo", "Mo", "Si", "Si", "Mo", "Mo", "Mo", "Mo", "Si", "Si", "Mo", "Mo", "Mo", "Mo", "Si", "Si", "Mo", "Mo", "Si", "Si", "Mo", "Mo", "Mo", "Mo", "Si", "Si", "Mo", "Mo", "Mo", "Mo", "Si", "Si", "Mo", "Mo", "Si", "Si", "Mo", "Mo", "Mo", "Mo", "Si", "Si", "Mo", "Mo", "Mo", "Mo", "Si", "Si", "Mo", "Mo", "Si", "Si", "Mo", "Mo", "Ti", "Ti", "Ti", "Ti", "Ti", "Ti", "Ti", "Ti", "Ti", "Ti", "Ti", "N", "N", "N", "N", "N", "N", "N", "N", "N", "N", "N", "Ti", "Ti", "Ti", "Ti", "Ti", "Ti", "Ti", "Ti", "Ti", "Ti", "Ti", "N", "N", "N", "N", "N", "N", "N", "N", "N", "N", "N", "Ti", "Ti", "Ti", "Ti", "Ti", "Ti", "Ti", "Ti", "Ti", "Ti", "Ti", "N", "N", "N", "N", "N", "N", "N", "N", "N", "N", "N", "Ti", "Ti", "Ti", "Ti", "Ti", "Ti", "Ti", "Ti", "Ti", "Ti", "Ti", "N", "N", "N", "N", "N", "N", "N", "N", "N", "N", "N"], "positions_angstrom": [[0.215, 2.797, 5.5], [-0.61, 9.981, 5.5], [3.582, 5.387, 5.701], [2.758, 12.571, 5.701], [5.658, 6.907, 6.023], [4.833, 14.091, 6.023], [1.06, 5.315, 5.846], [0.235, 12.499, 5.846], [5.086, 1.884, 5.702], [4.262, 9.068, 5.702], [2.802, 2.996, 6.24], [1.978, 10.18, 6.24], [1.584, 0.743, 6.118], [0.76, 7.928, 6.118], [5.663, 4.274, 6.687], [4.839, 11.458, 6.687], [3.82, 0.226, 7.247], [2.996, 7.41, 7.247], [0.738, 3.684, 7.829], [-0.086, 10.868, 7.829], [6.723, 1.484, 7.934], [5.898, 8.668, 7.934], [0.332, 6.184, 8.036], [-0.492, 13.368, 8.036], [4.383, 2.569, 8.097], [3.559, 9.754, 8.097], [2.993, 4.809, 8.265], [2.168, 11.994, 8.265], [4.981, 6.298, 8.513], [4.156, 13.482, 8.513], [2.007, 1.771, 8.852], [1.182, 8.956, 8.852], [5.897, 4.083, 9.542], [5.05, 11.312, 9.492], [2.013, 6.749, 9.922], [1.272, 13.976, 9.92], [4.945, 1.105, 10.15], [4.025, 8.264, 10.074], [-0.545, 6.914, 10.333], [-1.259, 14.102, 10.335], [3.53, 3.262, 10.324], [2.648, 10.476, 10.201], [1.15, 4.368, 10.433], [0.352, 11.602, 10.372], [-0.11, 2.181, 10.784], [-0.986, 9.372, 10.555], [4.001, 5.638, 10.996], [3.272, 12.841, 11.018], [2.212, 1.606, 11.712], [1.203, 8.794, 11.616], [6.287, 5.189, 12.058], [5.545, 12.322, 12.07], [5.12, 3.027, 12.411], [4.208, 10.104, 12.063], [6.852, 0.364, 12.816], [5.623, 7.739, 12.806], [2.761, 4.116, 12.541], [1.946, 11.128, 12.372], [1.196, 6.257, 12.742], [0.747, 13.241, 12.764], [4.327, 0.536, 12.616], [3.226, 7.64, 12.393], [0.502, 3.168, 13.15], [-0.47, 10.37, 12.942], [5.855, 22.774, 14.807], [7.384, 25.387, 14.897], [7.198, 19.04, 15.041], [8.583, 21.523, 14.932], [2.733, 24.051, 14.876], [5.942, 12.347, 14.795], [7.693, 15.074, 14.819], [9.355, 17.48, 14.839], [3.843, 19.943, 14.752], [10.381, 13.542, 14.875], [4.465, 16.061, 14.974], [5.098, 24.762, 14.936], [8.184, 13.0, 14.849], [6.471, 20.86, 14.87], [7.944, 23.442, 14.996], [3.86, 11.672, 14.957], [5.43, 14.299, 14.89], [7.191, 17.017, 14.956], [9.143, 19.548, 14.992], [3.622, 22.086, 14.85], [9.746, 15.512, 15.043], [4.269, 17.975, 14.681], [3.526, 22.134, 16.876], [5.044, 24.727, 16.914], [4.488, 18.159, 17.009], [6.044, 20.763, 16.938], [7.787, 23.392, 17.029], [3.956, 11.679, 17.009], [5.643, 14.317, 16.938], [7.115, 16.898, 16.975], [9.204, 19.569, 17.057], [8.215, 12.938, 16.892], [9.713, 15.493, 17.06], [5.668, 22.772, 16.943], [7.253, 25.38, 16.962], [6.68, 18.868, 16.997], [8.523, 21.49, 16.995], [2.862, 24.077, 16.945], [6.072, 12.316, 16.938], [7.684, 14.918, 16.946], [9.48, 17.536, 16.988], [4.014, 20.14, 16.895], [10.463, 13.597, 16.967], [4.99, 16.22, 16.967], [5.582, 22.763, 19.079], [7.254, 25.375, 19.079], [6.689, 18.844, 19.079], [8.361, 21.456, 19.079], [2.802, 24.069, 19.079], [6.124, 12.313, 19.079], [7.796, 14.925, 19.079], [9.468, 17.538, 19.079], [3.909, 20.15, 19.079], [10.575, 13.619, 19.079], [5.016, 16.232, 19.079], [5.028, 24.722, 19.08], [8.35, 12.966, 19.08], [6.135, 20.803, 19.08], [7.808, 23.416, 19.08], [3.898, 11.66, 19.08], [5.57, 14.272, 19.08], [7.242, 16.885, 19.08], [8.915, 19.497, 19.08], [3.356, 22.11, 19.08], [10.022, 15.578, 19.08], [4.463, 18.191, 19.08], [3.356, 22.11, 21.192], [5.028, 24.722, 21.192], [4.463, 18.191, 21.192], [6.135, 20.803, 21.192], [7.808, 23.416, 21.192], [3.898, 11.66, 21.192], [5.57, 14.272, 21.192], [7.242, 16.885, 21.192], [8.915, 19.497, 21.192], [8.35, 12.966, 21.192], [10.022, 15.578, 21.192], [5.582, 22.763, 21.192], [7.254, 25.375, 21.192], [6.689, 18.844, 21.192], [8.361, 21.456, 21.192], [2.802, 24.069, 21.192], [6.124, 12.313, 21.192], [7.796, 14.925, 21.192], [9.468, 17.538, 21.192], [3.909, 20.15, 21.192], [10.575, 13.619, 21.192], [5.016, 16.232, 21.192]]}, "notes_on_the_results": {"warnings": ["The ceramic's top, from which the height is taken, is at its highest Mo, and 0.28 Å above the bare face's. Of the atoms in its outer 1 Å, 6 of 8 Mo have risen by 0.28 to 0.42 Å and 5 of 6 Si have sunk by 0.13 to 0.30 Å. The rest have kept their heights within 0.1 Å."]}, "run_times": ["search of a film's placings with PET-MAD (152 atoms): 203 s on 16 vCPUs (AMD EPYC).", "r²SCAN+rVV10 relaxation of a slab, 5 runs (64 to 152 atoms): 59 to 1,354 s each on 16 vCPUs (AMD EPYC, Intel Xeon)."]}